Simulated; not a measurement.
{"material": "amorphous Hf₃₇La₃₇Ti₂₆ oxide", "family": "amorphous high-κ oxides", "design": {"base": "Hf", "second": "Ti", "second_percent": 26, "third": "La", "third_percent": 37, "fourth": null, "fourth_percent": 0, "nitrogen": 0}, "nominal_atomic_percent": {"Hf": 13.14, "La": 13.14, "O": 64.48, "Ti": 9.24}, "method": "One cell of this glass, which learned potentials quenched from the melt and DFT then relaxed. One cell's values scatter about the glass's. Springs kept the hot anions from pairing. So fast a quench leaves more disorder than a real glass has, and the composition may really crystallise or unmix. VASP then calculated the cells in r²SCAN+rVV10 at one k-point, without spin. A cell counts as relaxed if no force is over 0.15 eV/Å. A learned potential proposes how the ions follow a strain or a field, and directions in which it slides are pinned. That can leave one cell's modulus a fifth too high. The moduli are Voigt's averages, an upper bound. Neighbours are counted within 1.32 times the cation's usual distance to its three nearest anions, and their means are over the cations. The mean bond length averages each kind of bond's median. The formation energy is from the elements' crystals and molecules, whose runs had their own cutoff and k-meshes, with no correction. The electrons' responses are plain r²SCAN's. The spectrum is of independent electrons on a finer mesh, with the empty bands raised by HSE06's shift. Tauc's line is fitted where α is 30,000 to 200,000 per cm, and no gap is given where it ends well below the cells' lowest transitions. The index is at 633 nm, from ε∞ in a finite field, with that spectrum's dispersion.", "check_against_measurements": {"summary": "Against measurements on dense films and bulk glasses of oxides and oxynitrides, this method's mean error, and its root-mean-square error in a change, were: density 1% low and 5% (45 cases); Young's modulus 18% low and 21% (29 cases); index 1% high and 3% (34 cases); dielectric constant κ 3% low and 37% (76 cases); Tauc gap 13% low and 23% (31 cases, and 1 with no value). Over amorphous materials of all sorts, they were 1% high and 2% for 50 bond lengths, and 1% high and 13% for 53 coordination numbers. No formation energy or thermal conductivity was compared.", "properties": {"density": {"bar": "met", "least_change_taken_as_resolved": "12%"}, "Young's modulus": {"bar": "missed, with an error in a change of 21% (23% among films), against a bar of 11% and 64% for predicting no change", "least_change_taken_as_resolved": "26%"}, "refractive index": {"bar": "missed, with an error in a change of 4.1% among films, against a bar of 3.5% and 19% for predicting no change", "least_change_taken_as_resolved": "7%"}, "dielectric constant κ": {"bar": "missed, with an error in a change of 37% (45% among films), against a bar of 15% and 90% for predicting no change", "least_change_taken_as_resolved": "57%"}, "Tauc gap": {"bar": "missed, with an error in a change of 23%, against a bar of 9% and 39% for predicting no change", "least_change_taken_as_resolved": "26%"}, "mean bond length": {"bar": "missed, with an error in a change of 2.7% among films, against a bar of 2% and 22% for predicting no change", "least_change_taken_as_resolved": "4%"}, "mean coordination number": {"bar": "missed, with an error in a change of 13% (15% among films), against a bar of 10% and 69% for predicting no change", "least_change_taken_as_resolved": "17%"}}}, "known_limit": "In the comparison with measurements, five of nine films with much La or Zr had a calculated κ of 1.6 to 1.8 times the measured one, though two of LaLuO₃ had a third too little. So a rise in κ that comes from adding either may not be real.", "atoms_in_the_cell": {"Hf": 13, "La": 14, "O": 65, "Ti": 9}, "density_g_per_cm3": 6.972, "youngs_modulus_gpa": 126.342, "mean_coordination": 6.611, "mean_bond_length_angstrom": 2.264, "formation_energy_ev_per_atom": -3.7, "static_dielectric_constant": 23.283, "refractive_index": 2.134, "tauc_gap_ev": 4.6, "bulk_modulus_gpa": 107.0, "shear_modulus_gpa": 48.474, "electronic_dielectric_constant": 4.394, "hse06_gap_between_levels_at_gamma_ev": 4.552, "failures": [], "structure_from_the_learned_potential": {"cubic_cell_side_angstrom": 11.116, "positions_angstrom": {"Hf": [[4.724, 10.366, 2.244], [4.09, 6.013, 11.003], [9.69, 1.615, 8.697], [5.928, 4.894, 6.048], [2.289, 7.545, 2.723], [1.997, 9.451, 0.252], [4.252, 10.433, 5.79], [9.785, 8.861, 9.332], [4.638, 0.048, 9.657], [10.924, 0.583, 0.34], [0.317, 6.071, 4.894], [8.724, 6.733, 6.081], [3.512, 3.673, 8.854]], "La": [[2.95, 2.584, 5.285], [1.687, 0.389, 7.993], [6.457, 1.553, 7.172], [5.914, 7.88, 7.825], [6.346, 7.452, 3.029], [7.442, 0.27, 0.448], [0.678, 5.51, 10.994], [8.668, 5.19, 9.06], [9.967, 8.945, 2.647], [2.904, 2.264, 0.977], [2.056, 7.768, 8.408], [9.498, 2.869, 5.384], [6.332, 2.667, 3.39], [9.775, 10.106, 6.23]], "O": [[9.062, 10.839, 8.609], [10.394, 6.949, 9.657], [9.519, 11.022, 1.584], [8.647, 8.197, 7.476], [6.334, 9.272, 1.442], [6.372, 0.932, 9.421], [4.191, 6.901, 3.68], [7.19, 3.471, 5.397], [5.768, 6.704, 0.735], [8.427, 2.836, 7.748], [2.746, 4.325, 10.672], [4.672, 4.194, 4.498], [1.882, 5.282, 8.457], [3.739, 8.665, 6.729], [10.192, 7.774, 5.182], [4.43, 6.24, 6.471], [2.088, 2.9, 7.556], [0.337, 1.141, 9.583], [10.748, 3.766, 8.979], [0.37, 6.934, 2.992], [8.228, 4.326, 0.08], [8.089, 9.322, 4.217], [3.563, 8.825, 1.527], [8.896, 2.989, 2.784], [4.156, 6.921, 9.276], [8.378, 9.11, 10.832], [3.495, 1.871, 9.676], [7.211, 7.048, 9.644], [2.243, 5.861, 4.229], [10.183, 5.526, 6.945], [0.195, 2.494, 1.076], [6.463, 0.374, 2.857], [1.196, 9.311, 2.263], [4.905, 3.569, 7.335], [0.661, 4.041, 5.622], [4.208, 0.23, 7.642], [8.074, 0.813, 5.261], [2.544, 8.804, 4.408], [0.221, 9.393, 7.96], [0.016, 9.642, 10.781], [5.715, 9.339, 9.814], [5.295, 4.463, 10.225], [4.992, 1.225, 5.159], [2.555, 3.381, 3.111], [10.655, 1.303, 6.904], [5.216, 9.593, 4.114], [1.941, 7.45, 10.858], [6.949, 6.551, 5.096], [7.056, 4.922, 2.485], [2.335, 0.163, 5.589], [1.756, 0.309, 0.696], [6.582, 2.525, 1.001], [10.232, 4.85, 1.486], [8.615, 7.059, 2.269], [7.242, 5.7, 7.369], [4.645, 0.379, 0.578], [3.089, 0.293, 3.047], [9.478, 5.283, 4.421], [1.6, 6.956, 6.269], [11.099, 10.62, 4.257], [2.787, 5.94, 1.597], [4.696, 4.197, 1.726], [9.205, 1.792, 10.804], [2.839, 9.941, 9.604], [6.291, 10.2, 6.34]], "Ti": [[8.853, 5.339, 2.662], [3.599, 4.868, 3.051], [0.65, 4.316, 7.573], [3.276, 7.172, 5.452], [6.723, 8.233, 10.899], [9.559, 3.116, 1.115], [1.722, 10.406, 3.893], [6.942, 10.628, 4.542], [6.441, 4.237, 0.617]]}}, "structure_relaxed_by_dft": {"cubic_cell_side_angstrom": 11.096, "positions_angstrom": {"Hf": [[4.716, 10.343, 2.229], [4.05, 6.047, 10.979], [9.672, 1.625, 8.681], [5.91, 4.88, 6.057], [2.292, 7.537, 2.721], [1.995, 9.416, 0.235], [4.237, 10.414, 5.761], [9.743, 8.837, 9.301], [4.622, 0.057, 9.63], [10.918, 0.571, 0.33], [0.311, 6.054, 4.869], [8.711, 6.712, 6.071], [3.512, 3.669, 8.865]], "La": [[2.976, 2.593, 5.324], [1.686, 0.387, 7.975], [6.453, 1.53, 7.15], [5.905, 7.876, 7.807], [6.327, 7.434, 3.032], [7.417, 0.271, 0.444], [0.671, 5.464, 10.95], [8.646, 5.172, 9.049], [9.946, 8.932, 2.629], [2.912, 2.243, 1.004], [2.03, 7.748, 8.378], [9.47, 2.876, 5.375], [6.309, 2.662, 3.382], [9.75, 10.089, 6.212]], "O": [[9.036, 10.826, 8.592], [10.398, 6.94, 9.623], [9.516, 11.019, 1.59], [8.639, 8.19, 7.473], [6.327, 9.251, 1.442], [6.362, 0.932, 9.396], [4.171, 6.913, 3.693], [7.171, 3.469, 5.393], [5.74, 6.691, 0.726], [8.408, 2.858, 7.744], [2.74, 4.322, 10.67], [4.668, 4.198, 4.498], [1.876, 5.273, 8.447], [3.727, 8.658, 6.717], [10.172, 7.76, 5.173], [4.42, 6.236, 6.47], [2.078, 2.89, 7.561], [0.338, 1.147, 9.562], [10.733, 3.762, 8.988], [0.366, 6.925, 2.97], [8.204, 4.334, 0.108], [8.083, 9.295, 4.215], [3.564, 8.8, 1.513], [8.876, 2.968, 2.791], [4.165, 6.925, 9.238], [8.377, 9.112, 10.83], [3.482, 1.862, 9.671], [7.235, 7.046, 9.637], [2.24, 5.852, 4.213], [10.148, 5.491, 6.924], [0.21, 2.48, 1.086], [6.453, 0.366, 2.852], [1.206, 9.305, 2.256], [4.874, 3.545, 7.311], [0.664, 4.037, 5.608], [4.204, 0.245, 7.615], [8.065, 0.803, 5.269], [2.533, 8.821, 4.409], [0.22, 9.382, 7.954], [0.016, 9.602, 10.768], [5.722, 9.336, 9.802], [5.26, 4.461, 10.195], [4.987, 1.22, 5.129], [2.536, 3.365, 3.133], [10.632, 1.321, 6.888], [5.207, 9.57, 4.099], [1.991, 7.401, 10.837], [6.929, 6.548, 5.102], [7.025, 4.922, 2.486], [2.333, 0.186, 5.566], [1.768, 0.289, 0.68], [6.582, 2.517, 0.984], [10.221, 4.829, 1.482], [8.583, 7.05, 2.235], [7.219, 5.699, 7.37], [4.662, 0.383, 0.572], [3.103, 0.309, 3.022], [9.443, 5.279, 4.394], [1.585, 6.938, 6.242], [11.073, 10.593, 4.246], [2.804, 5.924, 1.613], [4.678, 4.128, 1.739], [9.194, 1.79, 10.782], [2.839, 9.916, 9.573], [6.271, 10.174, 6.327]], "Ti": [[8.823, 5.33, 2.629], [3.581, 4.835, 3.057], [0.653, 4.292, 7.562], [3.271, 7.168, 5.442], [6.723, 8.226, 10.886], [9.55, 3.086, 1.126], [1.714, 10.407, 3.866], [6.938, 10.602, 4.531], [6.403, 4.233, 0.613]]}}, "run_times": ["melt and quench on the learned potential PET-MAD-S 1.6 (with VASP's single points, to correct its pressure), 6 runs (96 to 101 atoms): 7,061 to 16,540 s each on 4 vCPUs (AMD EPYC).", "r²SCAN+rVV10 relaxation in VASP, 6 runs (96 to 101 atoms): 492 to 1,978 s each on 16 vCPUs (AMD EPYC, Intel Xeon).", "r²SCAN response to a field in VASP, 4 runs (96 to 101 atoms): 2,241 to 3,707 s each on 16 vCPUs (AMD EPYC).", "r²SCAN+rVV10 force constants in VASP, 4 runs (96 to 101 atoms): 1,373 to 2,384 s each on 16 vCPUs (AMD EPYC, Intel Xeon).", "r²SCAN+rVV10 elastic constants in VASP, 6 runs (96 to 101 atoms): 1,889 to 9,159 s each on 16 vCPUs (AMD EPYC).", "HSE06 levels in VASP, 4 runs (96 to 101 atoms): 380 to 582 s each on 16 vCPUs (AMD EPYC).", "r²SCAN optical spectrum in VASP, 4 runs (96 to 101 atoms): 851 to 1,407 s each on 16 vCPUs (AMD EPYC, Intel Xeon)."]}